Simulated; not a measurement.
{"formula": "Sr2Pt2Au", "space_group": "C2/c", "property": "electric field gradients and quadrupole couplings", "method": {"name": "r²SCAN", "program": "dft", "known_error": "These runs use's own PAW data, which differ from the ground state's."}, "notes": ["The gradients are for atoms at rest. Vzz is the tensor's principal value of largest size. A coupling is the size of eQVzz/h, for the isotope's tabulated quadrupole moment Q (Stone, IAEA, INDC(NDS)-0833, 2021).", "Spin–orbit coupling is left out, which can move the gradients at and beside Pt and Au. In our tests it moved some heavy elements' by next to nothing, and Bi's in Bi₂Se₃ by over half.", "We haven't compared a gradient at Pt with measurement, so the known error doesn't cover it."], "caution": "Some of these results are doubtful; see the notes after them.", "values": {"sites": {"Sr": {"Vzz_1e21_V_per_m2": 5.24, "asymmetry": 0.58, "isotope": "87Sr", "quadrupole_coupling_size_MHz": 38.7, "highest_NQR_line_MHz": 6.26}, "Pt": {"Vzz_1e21_V_per_m2": 32.3, "asymmetry": 0.8}, "Au": {"Vzz_1e21_V_per_m2": -25.7, "asymmetry": 0.2, "Vzz_axis": "at 21° to its shortest bond (to Pt)", "isotope": "197Au", "quadrupole_coupling_size_MHz": 340, "highest_NQR_line_MHz": 171}}}, "structure": {"cell": {"a": 9.901, "b": 5.772, "c": 8.568, "beta": 104.47}, "sites": [["Sr", "8f", 0.1502, 0.1419, 0.152], ["Pt", "8f", 0.1334, 0.3632, 0.5051], ["Au", "4e", 0, 0.658, 0.25]], "relaxed_in": "r²SCAN", "starting_structure": "a calculated one from the Alexandria database"}, "ground_state": {"method": "r²SCAN", "program": "dft", "energy_above_hull_meV_per_atom": 36, "magnetic_order": "none"}, "notes_on_the_results": {"notes": ["By Löwdin's projections in the DFT code, Au's d orbitals hold 9.67 electrons, and dxy + dx²−y² − (dxz + dyz)/2 − dz² is +0.04, with z along the axis of Vzz. These counts move charge from anions to cations, so they compare only between sites with like neighbours, and to about 0.03 electron. A positive imbalance makes Vzz more positive, but uneven p orbitals, which aren't counted, often outweigh it.", "The gradient at Pt is what is left of large parts that cancel.", "The gradient at Au is less sure than the known error says. Those of linear gold(I) were 11 to 38% too small, and those of square-planar gold(III) up to 1.9 mm/s off, most of all where the measured one is near zero.", "At Sr and Pt, a coarser mesh of k-points may change the gradient by up to a quarter, or by 0.04 × 10²¹ V/m² where it is small."]}, "run_times": {"this_property": ["r²SCAN single point with electric field gradients (10 atoms, 1,764 k-points): 2.0 min on 16 vCPUs (Intel Xeon).", "r²SCAN single point with electric field gradients on a coarser k-mesh as a check (10 atoms, 810 k-points): 2.1 min on 4 vCPUs (Intel Xeon).", "r²SCAN single point (10 atoms, 405 k-points): 27 s on 16 vCPUs (Intel Xeon).", "Together these used 48 vCPU-minutes."]}}